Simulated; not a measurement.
{"material": "Ba(110) on N-ended Ta₂N(0001) (ε-Fe₂N structure)", "family": "metal films on conducting carbides and nitrides", "design": {"metal": "Ba(110)", "substrate": "Ta2N(0001):N"}, "interface": "Ba(110) on N-ended Ta₂N(0001) (ε-Fe₂N structure)", "metal_structure": "bcc", "model": "A clean film on a clean face, at 0 K. It is strained to a common cell with at least six of its atoms to a layer, and never to a smaller one or a multiple of that, even where the two lattices match, so it usually meets the face at many different sites. The work of adhesion is the work to part them, or twice the metal's surface energy if that is less. The contact angle follows from it by the Young–Dupré equation.", "method": "r²SCAN+rVV10 with PAW at 450 eV, in the DFT code. The learned potential PET-MAD searched for the face's reconstruction and the film's placing, and DFT relaxed the lowest that it found, with the ceramic's lower half held and the film's outer layers rigid. There is no dipole correction. Each material's crystal and surface energy, and an insulator's band edges, were calculated once beforehand, and aren't among this design's timed runs.", "check_against_measurements": {"summary": "The work of adhesion was compared with published wetting, mostly read at second hand (Samsonov 1980, Xiao 1996, Nicholas 1998, Frage 2002, and others). Nearly all is of liquid drops, whose works were divided by 0.78, the median ratio of the liquids' measured tensions to the calculated surface energies. Only six pairs on these crystals were scored, too few for a verdict. Changes between Ag, Cu, Co and Ni on TiN were 0.89 J/m² off, against 1.68 for predicting none. The one change of substrate was 2.7 J/m² off, against a single doubtful angle for Co on ZrN, so the least change is supported only for a change of metal. On TiN and TiC, Ag, Cu, Co and Sn came out 0.5 to 1.2 J/m² too high. Pairs that reacted in the laboratory or were disputed were left out, though some are allowed here, such as Co on TiC. The angle was not scored, and the height is unchecked. Those six are all on the rock salt structure. Two that were found later, Cu on Mo₂C and Ag on Ti₂SnC, were missed by 0.1 and 0.2 J/m². The second was calculated to wet fully, so its value is just twice silver's surface energy. The other structures are unchecked, as are films of Sb, Bi and compounds.", "properties": {"work of adhesion": {"bar": "missed, with an error in a change of 1.30 J/m² where at most 0.45 was allowed, on 4 independent changes where 8 were needed", "least_change_taken_as_resolved": "1.5 J/m²"}}}, "warnings": ["This face's ending names its highest atoms, or an ionic crystal's highest cation, which needn't make up its whole outer plane."], "work_of_adhesion_J_per_m2": 0.8, "work_to_part_J_per_m2": 1.96, "work_to_part_before_sides_relax_J_per_m2": 2.32, "work_to_part_by_PET_MAD_J_per_m2": 2.07, "given_back_as_sides_relax_J_per_m2": {"film": 0.06, "ceramic": 0.31}, "contact_angle_degrees": 0, "metal_surface_energy_J_per_m2": 0.4, "ceramic_surface_energy_mean_of_both_faces_J_per_m2": 3.24, "first_layer_above_highest_ceramic_atom_angstrom": 2.04, "first_layer_to_nearest_ceramic_atom": {"Ba–Ta": {"least_angstrom": 3.18, "mean_angstrom": 3.39, "film_atoms": 8, "film_atoms_near_the_least": 8, "near_means_within_angstrom": 0.35}, "Ba–N": {"least_angstrom": 2.56, "mean_angstrom": 2.64, "film_atoms": 8, "film_atoms_near_the_least": 8, "near_means_within_angstrom": 0.35}}, "in_the_top_angstrom_of_a_cell_of_the_bare_face": "2 N and 3 Ta", "area_angstrom2": 144.8, "film_principal_strains": [0.0539, -0.0319], "angle_as_laid_between_film_shortest_in_plane_bond_and_face_shortest_repeat_degrees": 7.6, "k_mesh": [5, 1, 1], "crystals": ["Ta₂N is indexed in P-31m, with a = 5.279 Å, c = 4.921 Å, as DFT relaxed it. It started from the Materials Project's entry mp-1079438, which PET-MAD relaxed first."], "structure_relaxed_by_PET_MAD": {"cell_angstrom": [[5.279, 0.0, 0.0], [-0.0, 27.43, 0.0], [0.0, 0.0, 32.176]], "elements": ["Ta", "Ta", "Ta", "Ta", "Ta", "Ta", "Ta", "Ta", "Ta", "Ta", "Ta", "Ta", "Ta", "Ta", "Ta", "Ta", "Ta", "Ta", "N", "N", "N", "N", "N", "N", "Ta", "Ta", "Ta", "Ta", "Ta", "Ta", "Ta", "Ta", "Ta", "Ta", "Ta", "Ta", "Ta", "Ta", "Ta", "Ta", "Ta", "Ta", "N", "N", "N", "N", "N", "N", "N", "N", "N", "N", "N", "N", "Ta", "Ta", "Ta", "Ta", "Ta", "Ta", "Ta", "Ta", "Ta", "Ta", "Ta", "Ta", "Ta", "Ta", "Ta", "Ta", "Ta", "Ta", "N", "N", "N", "N", "N", "N", "Ta", "Ta", "Ta", "Ta", "Ta", "Ta", "Ta", "Ta", "Ta", "Ta", "Ta", "Ta", "Ta", "Ta", "Ta", "Ta", "Ta", "Ta", "N", "N", "N", "N", "N", "N", "N", "N", "N", "N", "N", "N", "Ba", "Ba", "Ba", "Ba", "Ba", "Ba", "Ba", "Ba", "Ba", "Ba", "Ba", "Ba", "Ba", "Ba", "Ba", "Ba", "Ba", "Ba", "Ba", "Ba", "Ba", "Ba", "Ba", "Ba", "Ba", "Ba", "Ba", "Ba", "Ba", "Ba", "Ba", "Ba"], "positions_angstrom": [[1.722, 2.978, 5.5], [4.362, 7.549, 5.5], [1.722, 12.121, 5.5], [4.362, 16.693, 5.5], [1.722, 21.264, 5.5], [4.362, 25.836, 5.5], [4.36, 1.595, 5.501], [1.721, 6.167, 5.501], [4.36, 10.738, 5.501], [1.721, 15.31, 5.501], [4.36, 19.882, 5.501], [1.721, 24.454, 5.501], [1.843, 27.429, 5.504], [4.483, 4.571, 5.504], [1.843, 9.143, 5.504], [4.483, 13.714, 5.504], [1.843, 18.286, 5.504], [4.482, 22.858, 5.504], [0.001, 0.0, 6.625], [2.64, 4.572, 6.625], [0.001, 9.144, 6.625], [2.64, 13.715, 6.625], [0.001, 18.287, 6.625], [2.64, 22.859, 6.625], [0.874, 1.514, 7.87], [3.513, 6.085, 7.87], [0.874, 10.657, 7.87], [3.513, 15.229, 7.87], [0.874, 19.8, 7.87], [3.513, 24.372, 7.87], [3.513, 3.058, 7.87], [0.874, 7.63, 7.87], [3.513, 12.202, 7.87], [0.874, 16.774, 7.87], [3.513, 21.345, 7.87], [0.874, 25.917, 7.87], [3.531, 0.0, 7.868], [0.892, 4.572, 7.868], [3.531, 9.143, 7.868], [0.892, 13.715, 7.868], [3.531, 18.287, 7.868], [0.892, 22.858, 7.868], [2.639, 1.524, 9.115], [5.279, 6.096, 9.115], [2.639, 10.667, 9.115], [5.279, 15.239, 9.115], [2.639, 19.811, 9.115], [5.279, 24.382, 9.115], [-0.0, 3.048, 9.115], [2.64, 7.62, 9.115], [-0.0, 12.191, 9.115], [2.639, 16.763, 9.115], [-0.0, 21.335, 9.115], [2.639, 25.906, 9.115], [1.752, 3.034, 10.374], [4.399, 7.609, 10.388], [1.768, 12.19, 10.377], [4.395, 16.768, 10.364], [1.753, 21.335, 10.363], [4.394, 25.893, 10.361], [4.395, 1.531, 10.358], [1.753, 6.09, 10.36], [4.396, 10.655, 10.361], [1.769, 15.236, 10.376], [4.399, 19.816, 10.385], [1.752, 24.39, 10.373], [1.75, -0.002, 10.367], [4.392, 4.565, 10.37], [1.77, 9.126, 10.371], [4.428, 13.713, 10.377], [1.77, 18.3, 10.371], [4.393, 22.862, 10.371], [-0.014, 0.0, 11.543], [2.623, 4.553, 11.56], [0.006, 9.129, 11.568], [2.672, 13.717, 11.562], [0.006, 18.303, 11.567], [2.624, 22.878, 11.561], [0.86, 1.529, 12.812], [3.496, 6.105, 12.763], [0.913, 10.715, 12.703], [3.582, 15.264, 12.794], [0.906, 19.826, 12.853], [3.517, 24.425, 12.819], [3.518, 3.005, 12.816], [0.907, 7.606, 12.852], [3.582, 12.168, 12.79], [0.914, 16.718, 12.703], [3.5, 21.327, 12.766], [0.863, 25.902, 12.813], [3.437, 0.002, 12.7], [0.81, 4.589, 12.761], [3.515, 9.147, 12.84], [0.926, 13.717, 12.864], [3.516, 18.286, 12.839], [0.813, 22.844, 12.763], [2.594, 1.512, 13.876], [-0.038, 6.082, 13.814], [2.67, 10.695, 13.787], [0.075, 15.261, 13.888], [2.662, 19.809, 13.865], [-0.024, 24.394, 13.829], [-0.024, 3.035, 13.828], [2.662, 7.618, 13.866], [0.076, 12.169, 13.886], [2.666, 16.735, 13.787], [-0.037, 21.347, 13.818], [2.595, 25.917, 13.877], [-1.143, 7.001, 16.001], [1.578, 3.319, 15.839], [-1.07, 13.706, 15.804], [1.334, 10.408, 15.915], [-1.149, 20.433, 16.004], [1.326, 17.006, 15.916], [-1.366, 27.419, 15.797], [1.572, 24.1, 15.841], [1.458, 6.841, 19.69], [-1.188, 3.398, 19.604], [1.454, 13.689, 19.608], [-1.19, 10.277, 19.674], [1.454, 20.534, 19.692], [-1.196, 17.102, 19.669], [1.428, 27.401, 19.569], [-1.186, 23.976, 19.605], [-1.194, 6.816, 23.134], [1.445, 3.387, 23.134], [-1.194, 13.674, 23.134], [1.445, 10.245, 23.134], [-1.194, 20.531, 23.134], [1.445, 17.102, 23.134], [-1.194, 27.389, 23.134], [1.445, 23.96, 23.134], [1.445, 6.816, 26.676], [-1.194, 3.387, 26.676], [1.445, 13.674, 26.676], [-1.194, 10.245, 26.676], [1.445, 20.531, 26.676], [-1.194, 17.102, 26.676], [1.445, 27.389, 26.676], [-1.194, 23.96, 26.676]]}, "structure_relaxed_by_DFT": {"cell_angstrom": [[5.279, 0.0, 0.0], [-0.0, 27.43, 0.0], [0.0, 0.0, 32.176]], "elements": ["Ta", "Ta", "Ta", "Ta", "Ta", "Ta", "Ta", "Ta", "Ta", "Ta", "Ta", "Ta", "Ta", "Ta", "Ta", "Ta", "Ta", "Ta", "N", "N", "N", "N", "N", "N", "Ta", "Ta", "Ta", "Ta", "Ta", "Ta", "Ta", "Ta", "Ta", "Ta", "Ta", "Ta", "Ta", "Ta", "Ta", "Ta", "Ta", "Ta", "N", "N", "N", "N", "N", "N", "N", "N", "N", "N", "N", "N", "Ta", "Ta", "Ta", "Ta", "Ta", "Ta", "Ta", "Ta", "Ta", "Ta", "Ta", "Ta", "Ta", "Ta", "Ta", "Ta", "Ta", "Ta", "N", "N", "N", "N", "N", "N", "Ta", "Ta", "Ta", "Ta", "Ta", "Ta", "Ta", "Ta", "Ta", "Ta", "Ta", "Ta", "Ta", "Ta", "Ta", "Ta", "Ta", "Ta", "N", "N", "N", "N", "N", "N", "N", "N", "N", "N", "N", "N", "Ba", "Ba", "Ba", "Ba", "Ba", "Ba", "Ba", "Ba", "Ba", "Ba", "Ba", "Ba", "Ba", "Ba", "Ba", "Ba", "Ba", "Ba", "Ba", "Ba", "Ba", "Ba", "Ba", "Ba", "Ba", "Ba", "Ba", "Ba", "Ba", "Ba", "Ba", "Ba"], "positions_angstrom": [[1.722, 2.978, 5.5], [4.362, 7.549, 5.5], [1.722, 12.121, 5.5], [4.362, 16.693, 5.5], [1.722, 21.264, 5.5], [4.362, 25.836, 5.5], [4.36, 1.595, 5.501], [1.721, 6.167, 5.501], [4.36, 10.738, 5.501], [1.721, 15.31, 5.501], [4.36, 19.882, 5.501], [1.721, 24.454, 5.501], [1.843, 27.429, 5.504], [4.483, 4.571, 5.504], [1.843, 9.143, 5.504], [4.483, 13.714, 5.504], [1.843, 18.286, 5.504], [4.482, 22.858, 5.504], [0.001, 0.0, 6.625], [2.64, 4.572, 6.625], [0.001, 9.144, 6.625], [2.64, 13.715, 6.625], [0.001, 18.287, 6.625], [2.64, 22.859, 6.625], [0.874, 1.514, 7.87], [3.513, 6.085, 7.87], [0.874, 10.657, 7.87], [3.513, 15.229, 7.87], [0.874, 19.8, 7.87], [3.513, 24.372, 7.87], [3.513, 3.058, 7.87], [0.874, 7.63, 7.87], [3.513, 12.202, 7.87], [0.874, 16.774, 7.87], [3.513, 21.345, 7.87], [0.874, 25.917, 7.87], [3.531, 0.0, 7.868], [0.892, 4.572, 7.868], [3.531, 9.143, 7.868], [0.892, 13.715, 7.868], [3.531, 18.287, 7.868], [0.892, 22.858, 7.868], [2.639, 1.524, 9.115], [5.279, 6.096, 9.115], [2.639, 10.667, 9.115], [5.279, 15.239, 9.115], [2.639, 19.811, 9.115], [5.279, 24.382, 9.115], [0.0, 3.048, 9.115], [2.64, 7.62, 9.115], [0.0, 12.191, 9.115], [2.639, 16.763, 9.115], [0.0, 21.335, 9.115], [2.639, 25.906, 9.115], [1.754, 3.031, 10.375], [4.397, 7.603, 10.384], [1.768, 12.191, 10.375], [4.393, 16.768, 10.366], [1.745, 21.334, 10.361], [4.395, 25.898, 10.358], [4.395, 1.534, 10.358], [1.744, 6.097, 10.362], [4.392, 10.664, 10.366], [1.768, 15.24, 10.375], [4.397, 19.829, 10.384], [1.754, 24.4, 10.374], [1.755, 0.0, 10.362], [4.397, 4.56, 10.365], [1.772, 9.13, 10.37], [4.429, 13.716, 10.376], [1.773, 18.302, 10.371], [4.398, 22.871, 10.365], [-0.005, 0.001, 11.53], [2.633, 4.556, 11.541], [0.0, 9.131, 11.548], [2.664, 13.716, 11.556], [0.0, 18.3, 11.548], [2.632, 22.876, 11.54], [0.876, 1.548, 12.799], [3.515, 6.115, 12.743], [0.921, 10.703, 12.703], [3.599, 15.262, 12.781], [0.918, 19.83, 12.831], [3.526, 24.429, 12.816], [3.527, 3.004, 12.818], [0.919, 7.602, 12.832], [3.6, 12.169, 12.78], [0.921, 16.727, 12.703], [3.516, 21.317, 12.742], [0.877, 25.885, 12.8], [3.449, 0.002, 12.686], [0.828, 4.595, 12.755], [3.502, 9.162, 12.825], [0.898, 13.716, 12.845], [3.501, 18.271, 12.824], [0.827, 22.839, 12.753], [2.59, 1.497, 13.882], [-0.038, 6.086, 13.823], [2.682, 10.716, 13.812], [0.105, 15.268, 13.894], [2.674, 19.821, 13.855], [-0.022, 24.397, 13.84], [-0.021, 3.037, 13.841], [2.675, 7.613, 13.857], [0.106, 12.163, 13.893], [2.681, 16.719, 13.81], [-0.036, 21.349, 13.822], [2.59, 25.936, 13.881], [-1.203, 6.944, 16.026], [1.522, 3.322, 15.906], [-1.049, 13.707, 15.867], [1.348, 10.39, 15.97], [-1.203, 20.48, 16.024], [1.341, 17.022, 15.969], [-1.386, 27.426, 15.837], [1.522, 24.101, 15.902], [1.446, 6.824, 19.778], [-1.194, 3.384, 19.701], [1.474, 13.684, 19.681], [-1.194, 10.256, 19.746], [1.447, 20.543, 19.778], [-1.196, 17.112, 19.747], [1.404, 27.402, 19.651], [-1.194, 23.986, 19.702], [-1.192, 6.821, 23.21], [1.448, 3.392, 23.21], [-1.192, 13.679, 23.21], [1.448, 10.25, 23.21], [-1.192, 20.536, 23.21], [1.448, 17.107, 23.21], [-1.192, 27.394, 23.21], [1.448, 23.965, 23.21], [1.448, 6.821, 26.752], [-1.192, 3.392, 26.752], [1.448, 13.679, 26.752], [-1.192, 10.25, 26.752], [1.448, 20.536, 26.752], [-1.192, 17.107, 26.752], [1.448, 27.394, 26.752], [-1.192, 23.965, 26.752]]}, "work_of_adhesion_is_capped": "The calculated work to part is larger than the metal's own work of cohesion, so the work of adhesion is the latter. The work to part is the interface's, and a margin of under about 0.1 J/m² doesn't settle which would break first.", "run_times": ["search of a film's placings with PET-MAD (140 atoms): 137 s on 16 vCPUs (AMD EPYC).", "r²SCAN+rVV10 relaxation of a slab, 5 runs (32 to 140 atoms): 38 to 685 s each on 16 vCPUs (AMD EPYC)."]}